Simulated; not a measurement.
{"formula": "ScGaO3", "space_group": "P6_3cm", "property": "effective masses", "method": {"name": "r²SCAN without spin–orbit coupling or phonons, as the bare bands' conductivity masses, averaged over each edge's carriers at 300 K", "program": "Our DFT code and BoltzTraP2 26.3.1", "known_error": "In our tests against HSE06 with spin–orbit coupling, r²SCAN's mean masses were 8% off for the electrons of 12 semiconductors and 13% off for the holes of nine, which were mostly too light."}, "notes": ["A carrier's mass is the harmonic mean over directions.", "The distance to the next band is the least at one k-point, among the states within 0.1 eV of the edge.", "Coordinates of k are in the reciprocal axes of the conventional cell.", "The remaining notes are on the crystal's structure and ground state.", "The gap in r²SCAN is typically 20 to 30% too narrow, by our tests."], "caution": "The crystal's structure or ground state is in some doubt; see the notes after the results.", "values": {"electron_mass_mₑ": 0.46, "electron_masses_by_direction_mₑ": {"in the ab plane": 0.43, "along c": 0.51}, "electron_density_of_states_mass_mₑ": 0.45, "effective_density_of_conduction_states_at_300_K_per_cm3": 7.6e+18, "conduction_bottom_at": "Γ", "distance_to_the_next_conduction_band_eV": 0.87, "hole_mass_mₑ": 2.8, "hole_masses_by_direction_mₑ": {"in the ab plane": 4.2, "along c": 1.7}, "hole_density_of_states_mass_mₑ": 8.8, "effective_density_of_valence_states_at_300_K_per_cm3": 6.6e+20, "valence_top_at": "near k = (0.43, 0, 0)", "distance_to_the_next_valence_band_eV": 0.0}, "structure": {"cell": {"a": 5.719, "c": 11.507}, "sites": [["Sc", "2a", 0, 0, 0], ["Sc", "4b", "1/3", "2/3", 0.0386], ["Ga", "6c", 0.3339, 0, 0.2731], ["O", "2a", 0, 0, 0.2988], ["O", "4b", "1/3", "2/3", 0.2519], ["O", "6c", 0.306, 0, 0.106], ["O", "6c", 0.3611, 0, 0.438]], "relaxed_in": "r²SCAN", "starting_structure": "a calculated one from the Materials Project"}, "ground_state": {"method": "r²SCAN", "program": "our DFT code", "energy_above_hull_meV_per_atom": 0, "magnetic_order": "none"}, "notes_on_the_results": {"notes": ["The remaining notes are on the crystal's structure and ground state.", "Only estimates put some other structures of this formula higher, so one may still be lower. They rest partly on a stored DFT result in VASP's r²SCAN, shifted by a fit to the scale of our DFT code's r²SCAN, and partly on a structure that a learned potential relaxed, and DFT didn't."]}, "run_times": {"this_property": ["Our DFT code, r²SCAN single point with band energies, 6 runs (30 atoms, 32 k-points): from 13 s (bands at 24 k-points) to 82 s (bands at 320 k-points) on 16 vCPUs (AMD EPYC), summing to 4.3 min.", "Our DFT code, r²SCAN single point with band energies (30 atoms, 32 k-points, bands at 1 k-point): 15 s on 4 vCPUs (AMD EPYC).", "BoltzTraP2, band interpolation and Boltzmann transport (30 atoms, 11 bands, 495 irreducible k-points): 20 s on 4 vCPUs (Intel Xeon).", "Together these used 72 vCPU-minutes."]}}